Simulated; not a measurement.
{"formula": "CaMg30HfO32", "space_group": "P4/mmm", "property": "relaxed structure and formation energy", "method": {"name": "r²SCAN", "program": "dft", "known_error": "On oxides and halides in our tests, it missed measured formation enthalpies by 0.07 eV per atom and volumes by 1% on average. Its competing phases and elements may have used any of our builds. Put on one zero, their energies agreed within 0.13 meV per atom in nine of ten, but about one magnetic run in fifty ended in another state."}, "notes": ["A learned potential took the relaxation's first steps, and DFT finished it. No distortion of lower symmetry was looked for, except any that an order of spins or orbitals brings, so the crystal may be unstable against one.", "The values with spin–orbit coupling rest on a further run, with no atom moved and the spins started along c. All the others leave it out.", "The hull is built from a list of measured and predicted phases of these elements, in the same method. Most of those were relaxed by a learned potential and then loosely by DFT, which in a few left the potential's cell as it was.", "In our tests the cohesive energies of 22 transition metals missed by 0.4 eV per atom on average, and a compound carries its elements' errors in proportion.", "The states at the Fermi level are averaged over about 0.1 eV.", "A label such as Mg1 counts that element's sites, in the structure's order.", "The formation energy is relative to fcc Ca, hcp Mg, hcp Hf and O₂ molecules.", "Our list of phases has no other structure of this formula, so none was compared.", "The relaxed crystal is itself among the listed phases, one from the Materials Project.", "Without a U, r²SCAN can turn an insulating oxide or halide with moments into a metal.", "r²SCAN can give a metal moments that are too large, or that the real one lacks, and can choose the wrong order."], "caution": "Some of these results are doubtful; see the notes after them.", "values": {"formation_energy_eV_per_atom": -2.889, "energy_above_hull_meV_per_atom": 91, "cohesive_energy_eV_per_atom": 5.24, "band_gap_eV": 0.0, "states_at_fermi_level_per_eV_per_atom": 0.07, "unenhanced_sommerfeld_coefficient_mJ_per_K2_per_mol_of_atoms": 0.15, "density_g_per_cm3": 3.92, "volume_Å3_per_atom": 9.66, "magnetic_order": "antiferromagnetic", "kind_of_order_is_decided_in_this_method": false, "net_moment_μB_per_formula_unit": 0.0, "formation_energy_with_spin_orbit_eV_per_atom": -2.889, "band_gap_with_spin_orbit_eV": 0.0, "states_at_fermi_level_with_spin_orbit_per_eV_per_atom": 0.07, "dimensions_of_bonding": 3, "is_polar": false, "nearest_neighbours_Å": {"Mg–O": 2.02, "Hf–O": 2.09, "Ca–O": 2.17}, "neighbours": {"Ca": "6 O (2 at 2.17 and 4 at 2.24 Å) [CaO₆ octahedron]", "Mg1, Mg2, Mg3 and Mg4": "6 O at 2.02 to 2.15 Å [MgO₆ octahedron]", "Mg5, Mg6, Mg7 and Mg8": "6 O at 2.06 to 2.20 Å [MgO₆ octahedron, angles 87 to 95°]", "Hf": "6 O (2 at 2.09 and 4 at 2.24 Å) [HfO₆ octahedron]", "O1": "1 Hf at 2.09 Å, 1 Ca at 2.17 Å and 4 Mg at 2.20 Å", "O2, O3, O6, O7 and O8": "6 Mg at 2.06 to 2.15 Å", "O4": "5 Mg (1 at 2.02, 2 at 2.12 and 2 at 2.16 Å) and 1 Ca at 2.24 Å", "O5": "5 Mg (1 at 2.02, 2 at 2.14 and 2 at 2.15 Å) and 1 Hf at 2.24 Å"}, "shortest_distances_of_other_pairs_Å": {"Mg–Mg": 2.96, "Mg–Hf": 3.04, "Ca–Mg": 3.05}, "lowest_mixture_of_other_formulas": [{"formula": "MgO", "space_group": "Fm-3m", "share_of_atoms": 0.938, "formation_energy_eV_per_atom": -2.973, "structure_is_from": "the Materials Project"}, {"formula": "CaHfO3", "space_group": "Pnma", "share_of_atoms": 0.035, "formation_energy_eV_per_atom": -3.654, "structure_is_from": "the Materials Project"}, {"formula": "CaO", "space_group": "Fm-3m", "share_of_atoms": 0.017, "formation_energy_eV_per_atom": -3.219, "structure_is_from": "the Materials Project"}, {"formula": "Hf6O", "space_group": "P-31c", "share_of_atoms": 0.01, "formation_energy_eV_per_atom": -0.865, "structure_is_by_analogy": true}], "energy_above_that_mixture_meV_per_atom": 91}, "structure": {"cell": {"a": 8.518, "c": 8.517}, "sites": [["Ca", "1a", 0, 0, 0], ["Mg", "1c", 0.5, 0.5, 0], ["Mg", "1d", 0.5, 0.5, 0.5], ["Mg", "2e", 0, 0.5, 0.5], ["Mg", "2f", 0, 0.5, 0], ["Mg", "4j", 0.2538, 0.2538, 0], ["Mg", "4k", 0.2526, 0.2526, 0.5], ["Mg", "8s", 0.258, 0, 0.2491], ["Mg", "8t", 0.2513, 0.5, 0.2503], ["Hf", "1b", 0, 0, 0.5], ["O", "2g", 0, 0, 0.2549], ["O", "2h", 0.5, 0.5, 0.2501], ["O", "4i", 0, 0.5, 0.2506], ["O", "4l", 0.2634, 0, 0], ["O", "4m", 0.2627, 0, 0.5], ["O", "4n", 0.2524, 0.5, 0], ["O", "4o", 0.252, 0.5, 0.5], ["O", "8r", 0.2497, 0.2497, 0.2498]], "relaxed_in": "r²SCAN", "before_relaxation": {"source": "a calculated one from the Materials Project", "space_group": "P4/mmm", "cell": {"a": 8.657, "c": 8.591}, "sites": [["Ca", "1a", 0, 0, 0], ["Mg", "1c", 0.5, 0.5, 0], ["Mg", "1d", 0.5, 0.5, 0.5], ["Mg", "2e", 0, 0.5, 0.5], ["Mg", "2f", 0, 0.5, 0], ["Mg", "4j", 0.2543, 0.2543, 0], ["Mg", "4k", 0.2537, 0.2537, 0.5], ["Mg", "8s", 0.2597, 0, 0.2486], ["Mg", "8t", 0.2513, 0.5, 0.2499], ["Hf", "1b", 0, 0, 0.5], ["O", "2g", 0, 0, 0.2606], ["O", "2h", 0.5, 0.5, 0.2503], ["O", "4i", 0, 0.5, 0.2516], ["O", "4l", 0.2617, 0, 0], ["O", "4m", 0.2578, 0, 0.5], ["O", "4n", 0.2517, 0.5, 0], ["O", "4o", 0.2509, 0.5, 0.5], ["O", "8r", 0.2491, 0.2491, 0.2494]]}}, "notes_on_the_results": {"notes": ["Through its 6 O, Ca shares edges with 12 Mg, and corners with 4 Mg and 2 Hf. Through its 6 O, each Mg shares edges with 0 to 1 Ca, 10 to 12 Mg and 0 to 1 Hf, and corners with 0 to 2 Ca, 4 to 6 Mg (Mg–O–Mg 175 to 180°) and 0 to 2 Hf. Through its 6 O, Hf shares edges with 12 Mg, and corners with 2 Ca and 4 Mg.", "The magnetic order is undecided, since the lowest states are too close to rank with confidence.", "In its magnetic order, a distortion shifts atoms by up to 0.02 Å, which is averaged out in the structure that is given. Before that averaging, Hf has 6 O (2 at 2.09, 2 at 2.22 and 2 at 2.26 Å).", "Its Fermi level lies about 0.7 eV above a gap of about 5.3 eV, with 4 electrons between them for every 128 atoms."]}, "run_times": {"relaxation_and_ground_state": ["The learned potential PET-MAD, first guess at the structure, which DFT may not use (64 atoms): 12 s on 4 vCPUs (Intel Xeon).", "r²SCAN single point, 16 runs: from 9 s (64 atoms, 3×3×3 k-mesh, spin-polarised, light settings) to 11 min (128 atoms, 180 k-points, spin-polarised) on 16 vCPUs, summing to 26 min.", "r²SCAN relaxation, 3 runs (spin-polarised): from 75 s (64 atoms, 54 k-points, 7 steps) to 2.9 min (128 atoms, 36 k-points, 7 steps) on 16 vCPUs (Intel Xeon), summing to 6.0 min.", "r²SCAN single point with band energies (128 atoms, 180 k-points, bands at 72 k-points, spin-polarised): 13 min on 16 vCPUs (Intel Xeon).", "r²SCAN single point with density of states (128 atoms, 18 k-points, 144-point k-mesh for the density of states, spin-polarised): 6.4 min on 16 vCPUs (Intel Xeon).", "r²SCAN+SOC single point with density of states (128 atoms, 18 k-points, 144-point k-mesh for the density of states): 20 min on 16 vCPUs (Intel Xeon).", "Together these used 19 vCPU-hours."]}}